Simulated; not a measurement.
{"formula": "Na2BaTi2Si4O14", "space_group": "Ima2", "property": "second-order optical susceptibility", "method": {"name": "r²SCAN perturbation theory to third order, for the electrons at low frequency with the ions held", "program": "The DFT code, with our own scripts for the figures over directions", "known_error": "In our tests on 17 crystals with gaps over 1.5 eV in r²SCAN, a main entry was typically 15% from the one measured with infrared light and at worst 3 times it, in NaNO₂, and small entries were far rougher."}, "notes": ["The response has local fields but no excitons, and keeps r²SCAN's own gap, which is about 3.9 eV on its k-mesh, though a mesh can miss the band edges.", "d is half of χ⁽²⁾, in Voigt's notation with x, y and z along a, b and c. Symmetry, and Kleinman's at low frequency, gives the entries that aren't listed, and all change sign in the inverted crystal.", "A powder's d is Kurtz and Perry's root mean square over orientations, which ignores phase matching. The largest d is a size, without its sign.", "Miller's ratio is the powder's d over the cube of the mean linear susceptibility.", "The remaining notes are on the crystal's structure and ground state.", "In a wide-gap oxide of Ti, V, Nb, Ta, Mo or W, the gap in r²SCAN is typically 0 to 15% below the measured edge of absorption, by our tests."], "caution": "Some of these results are doubtful; see the notes after them.", "values": {"powder_d_pm_per_V": 3.99, "largest_d_with_pump_and_harmonic_polarised_alike_pm_per_V": 5.83, "light_polarised_for_that_d": "along c", "d_pm_per_V": {"d33": -5.83, "d31": -2.68, "d32": -2.35}, "refractive_indices_for_light_polarised": {"along a": 1.745, "along b": 1.753, "along c": 1.779}, "miller_ratio_pm_per_V": 0.434}, "measured": ["Measured: refractive index 1.732 (batisite, at 589 nm, middle principal value).", "Measured: refractive index 1.789 (batisite, at 589 nm, greatest principal value).", "Measured: refractive index 1.727 (batisite, at 589 nm, least principal value)."], "structure": {"cell": {"a": 10.413, "b": 13.918, "c": 8.1}, "sites": [["Na", "4a", 0, 0, 0], ["Na", "4b", 0.25, 0.1509, 0.0064], ["Ba", "4b", 0.25, 0.7489, 0.5015], ["Ti", "4b", 0.25, 0.5316, 0.7725], ["Ti", "4b", 0.25, 0.5333, 0.2747], ["Si", "8c", 0.0297, 0.1445, 0.2962], ["Si", "8c", 0.0298, 0.1452, 0.6925], ["O", "4b", 0.25, 0.5343, 0.9838], ["O", "4b", 0.25, 0.5474, 0.4856], ["O", "8c", 0.0367, 0.1409, 0.4943], ["O", "8c", 0.0892, 0.2492, 0.2422], ["O", "8c", 0.1173, 0.0659, 0.7809], ["O", "8c", 0.1192, 0.0647, 0.2121], ["O", "8c", 0.1188, 0.6387, 0.7383], ["O", "8c", 0.1191, 0.6405, 0.2478]], "relaxed_in": "r²SCAN", "starting_structure": "a calculated one from the Materials Project"}, "ground_state": {"method": "r²SCAN", "program": "dft", "energy_above_hull_meV_per_atom": 15, "magnetic_order": "none"}, "notes_on_the_results": {"notes": ["A vibration at Γ is imaginary, at 80i cm⁻¹, so in r²SCAN the crystal would distort, unless zero-point motion or heat holds it. The values are for the structure as it stands."]}, "run_times": {"this_property": ["r²SCAN DFPT Raman tensors and χ⁽²⁾ with their ground state (46 atoms, 2×2×2 k-mesh, 3×3×3 k-mesh for the density and further k-points of its own for the field's response): 13 min on 16 vCPUs (Intel Xeon)."]}}